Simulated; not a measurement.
{"material": "amorphous Lu₀.₇Al₀.₃O₁.₅ on GaN", "family": "amorphous insulators on GaN and silicon carbide", "design": {"channel": "GaN", "host": "Lu", "guest": "Al", "share": 0.3, "nitrogen": 0}, "what": "one cell of amorphous Lu₀.₇Al₀.₃O₁.₅", "formula": "Al12Lu28O60", "method": "Quenched from the melt with the learned potential PET-MAD, which also gave the vibrations, and relaxed with its cell in r²SCAN (our DFT code). The gap with vibrations is from one snapshot, so its difference from the gap at rest is noisy. A gap is at Γ. It passes over one filled level for every 20 anions, and up to as many empty ones that are spread over fewer than ten atoms. The optical permittivity is from r²SCAN in VASP.", "check_against_measurements": {"summary": "Barriers for holes were compared with 18 photoemission values from three groups, mostly of simple oxides on GaN. A change of insulator within one group's values was 0.63 eV off, against 1.03 eV for predicting no change, but among the metal oxides alone it was hardly better than predicting no change. Barriers for electrons failed the same check (1.6 eV off, no better than no change), and oxynitrides, the interface's own dipole and the other properties are unchecked.", "properties": {"barrier for holes": {"bar": "missed, with an error in a change of 0.63 eV, where 0.5 was allowed and predicting no change gives 1.03", "least_change_taken_as_resolved": "0.65 eV"}}, "failed": {"barrier for electrons": "an error in a change of 1.63 eV, against a bar of 0.50 and 1.60 for predicting no change"}}, "known_limit": "Against 12 measured cases on GaN and SiC, ten of this method's conduction edges were within about 0.8 eV, as often high as low. MgO's was about 3 eV too low, and that of an oxide of Al and Ti 1.5 eV too high. So a change in the barrier for electrons between insulators was no better than predicting none.", "caveats": ["By our own rule, a cell is partly crystallised if its cations' strongest Bragg peak is over half a perfect crystal's. Glassy ones have 0.15 to 0.4 of it, and some lie between.", "The hybrid's gaps of these glasses can miss those of real films by about 2 eV either way. Silica's is 9.9 eV against a measured 8.9 (Afanas'ev and Stesmans, 2000), and MgO's barriers on GaN are 2.3 eV for holes and 0.1 for electrons, against a measured 1.2 and 2.8 (Supardan and colleagues, 2019)."], "quench_ps": 14.1, "partly_crystallised": false, "density_g_cm3": 7.71, "optical_permittivity_zz": 3.436, "gap_ev": {"r2scan": 4.01, "hse06": 5.154, "dielectric_dependent_pbe0": 6.281, "dielectric_dependent_pbe0_with_vibrations": 6.071}, "cations": {"Al": {"anions_around": 4.25, "median_bond_angstrom": 1.773}, "Lu": {"anions_around": 6.429, "median_bond_angstrom": 2.256}}, "largest_force_left_ev_angstrom": 0.041, "structure_from_learned_potential": {"lattice_angstrom": [[10.991, 0.0, 0.0], [0.0, 10.991, 0.0], [0.0, 0.0, 10.991]], "sites_fractional": [["O", 0.3695, 0.3303, 0.8201], ["Al", 0.3228, 0.4797, 0.7669], ["Lu", 0.8486, 0.6839, 0.7339], ["O", 0.4184, 0.627, 0.4666], ["Al", 0.5715, 0.2341, 0.4083], ["O", 0.1416, 0.3077, 0.9145], ["Lu", 0.4871, 0.2274, 0.6729], ["Al", 0.9529, 0.8814, 0.5662], ["O", 0.3252, 0.8355, 0.0662], ["Lu", 0.4488, 0.6983, 0.9897], ["Lu", 0.0204, 0.2483, 0.0737], ["O", 0.8302, 0.8531, 0.1506], ["O", 0.0337, 0.4175, 0.439], ["O", 0.0691, 0.901, 0.1662], ["O", 0.986, 0.6127, 0.1671], ["Lu", 0.1486, 0.7104, 0.7911], ["O", 0.7533, 0.5617, 0.9464], ["O", 0.1827, 0.4685, 0.6878], ["Lu", 0.9192, 0.6999, 0.3258], ["O", 0.7713, 0.0403, 0.0318], ["O", 0.6503, 0.3286, 0.6672], ["Lu", 0.4488, 0.9917, 0.4749], ["O", 0.7383, 0.7771, 0.3856], ["O", 0.1431, 0.9138, 0.8118], ["O", 0.0944, 0.7629, 0.9783], ["O", 0.2892, 0.5836, 0.8846], ["O", 0.6211, 0.9582, 0.2523], ["O", 0.4781, 0.3482, 0.475], ["O", 0.5889, 0.1304, 0.5297], ["Lu", 0.9928, 0.4112, 0.7924], ["Lu", 0.9435, 0.2379, 0.4014], ["Lu", 0.2041, 0.0091, 0.6544], ["O", 0.9368, 0.0864, 0.237], ["O", 0.8527, 0.8181, 0.8734], ["O", 0.9672, 0.8794, 0.4071], ["O", 0.8411, 0.1362, 0.8114], ["Lu", 0.4305, 0.976, 0.1798], ["O", 0.5181, 0.532, 0.2767], ["Lu", 0.63, 0.4606, 0.8161], ["Lu", 0.1851, 0.9584, 0.0001], ["O", 0.3015, 0.0872, 0.895], ["O", 0.3953, 0.8424, 0.3235], ["O", 0.4262, 0.3317, 0.1499], ["Lu", 0.1758, 0.3466, 0.5337], ["Al", 0.7882, 0.4151, 0.2803], ["O", 0.6831, 0.645, 0.6148], ["Lu", 0.4707, 0.6997, 0.6543], ["Lu", 0.1068, 0.4793, 0.2717], ["Al", 0.6717, 0.9127, 0.0983], ["O", 0.801, 0.8692, 0.6195], ["Lu", 0.3017, 0.2416, 0.2704], ["Lu", 0.2636, 0.7491, 0.4551], ["O", 0.1704, 0.3315, 0.1562], ["Lu", 0.768, 0.1584, 0.6344], ["O", 0.4941, 0.7893, 0.8272], ["O", 0.0082, 0.7471, 0.6366], ["Lu", 0.2968, 0.4237, 0.0258], ["Lu", 0.9101, 0.6847, 0.0028], ["O", 0.4686, 0.518, 0.7149], ["O", 0.2405, 0.9478, 0.4708], ["O", 0.2057, 0.2041, 0.6768], ["O", 0.8958, 0.2999, 0.5902], ["Lu", 0.17, 0.7265, 0.1488], ["Al", 0.7766, 0.4162, 0.0113], ["O", 0.714, 0.3103, 0.3809], ["O", 0.1378, 0.1888, 0.3993], ["Al", 0.4233, 0.4821, 0.3999], ["O", 0.2754, 0.4204, 0.3782], ["Lu", 0.4664, 0.9828, 0.8455], ["Al", 0.7159, 0.1467, 0.9129], ["Lu", 0.9477, 0.9774, 0.8231], ["Al", 0.5375, 0.4458, 0.1418], ["Al", 0.6962, 0.785, 0.5387], ["Lu", 0.7648, 0.4448, 0.5512], ["O", 0.2624, 0.5628, 0.1468], ["O", 0.9952, 0.5954, 0.8422], ["O", 0.5865, 0.7626, 0.1175], ["O", 0.5992, 0.1154, 0.7997], ["Al", 0.9265, 0.9824, 0.1093], ["O", 0.5485, 0.8378, 0.5278], ["O", 0.8202, 0.4877, 0.728], ["Lu", 0.7954, 0.9692, 0.3356], ["O", 0.8309, 0.0929, 0.4669], ["O", 0.1228, 0.678, 0.3464], ["O", 0.2849, 0.7559, 0.647], ["O", 0.6986, 0.4239, 0.1511], ["Al", 0.2467, 0.2238, 0.8308], ["O", 0.4018, 0.041, 0.6577], ["O", 0.2539, 0.068, 0.1855], ["O", 0.542, 0.9825, 0.0211], ["O", 0.8144, 0.5391, 0.3758], ["Lu", 0.5553, 0.7298, 0.3082], ["O", 0.0145, 0.0596, 0.9936], ["O", 0.5002, 0.5074, 0.9987], ["Lu", 0.1158, 0.0049, 0.3239], ["O", 0.6851, 0.3063, 0.937], ["O", 0.0071, 0.0116, 0.6366], ["O", 0.9249, 0.3463, 0.2303], ["O", 0.4621, 0.1364, 0.3298], ["O", 0.9217, 0.3723, 0.9728]]}, "structure_after_r2scan": {"lattice_angstrom": [[10.992, -0.32, 0.148], [-0.32, 10.914, 0.189], [0.148, 0.189, 11.115]], "sites_fractional": [["O", 0.369, 0.3435, 0.8414], ["Al", 0.3162, 0.4816, 0.7688], ["Lu", 0.8468, 0.6781, 0.741], ["O", 0.4215, 0.632, 0.456], ["Al", 0.553, 0.241, 0.4085], ["O", 0.1332, 0.2985, 0.914], ["Lu", 0.4652, 0.2164, 0.6788], ["Al", 0.9531, 0.8833, 0.5709], ["O", 0.3426, 0.8635, 0.0455], ["Lu", 0.4445, 0.6965, 0.9952], ["Lu", 0.0153, 0.2472, 0.082], ["O", 0.8356, 0.8406, 0.1595], ["O", 0.0434, 0.3991, 0.4599], ["O", 0.0726, 0.894, 0.1709], ["O", 0.9981, 0.6097, 0.1626], ["Lu", 0.1527, 0.723, 0.7922], ["O", 0.7593, 0.5561, 0.9258], ["O", 0.1813, 0.4531, 0.6899], ["Lu", 0.9205, 0.7133, 0.3085], ["O", 0.7895, 0.037, 0.0492], ["O", 0.6298, 0.334, 0.6626], ["Lu", 0.4474, 0.9843, 0.4752], ["O", 0.7385, 0.7676, 0.3855], ["O", 0.1484, 0.9274, 0.8089], ["O", 0.1069, 0.7661, 0.9804], ["O", 0.2842, 0.5842, 0.8804], ["O", 0.6219, 0.9515, 0.2507], ["O", 0.4401, 0.3414, 0.4593], ["O", 0.5657, 0.1384, 0.5315], ["Lu", 0.9985, 0.4151, 0.7964], ["Lu", 0.9483, 0.224, 0.4203], ["Lu", 0.2008, 0.0165, 0.6436], ["O", 0.9493, 0.0812, 0.2415], ["O", 0.8627, 0.8146, 0.8798], ["O", 0.9666, 0.8818, 0.4126], ["O", 0.8116, 0.1137, 0.8157], ["Lu", 0.4371, 0.9915, 0.1739], ["O", 0.5297, 0.54, 0.2711], ["Lu", 0.6137, 0.4563, 0.8122], ["Lu", 0.1856, 0.9644, 0.9988], ["O", 0.3106, 0.0979, 0.9027], ["O", 0.3893, 0.8476, 0.3146], ["O", 0.4285, 0.3426, 0.1531], ["Lu", 0.2018, 0.347, 0.5307], ["Al", 0.7894, 0.4123, 0.2791], ["O", 0.6789, 0.6343, 0.6231], ["Lu", 0.4689, 0.7039, 0.656], ["Lu", 0.0861, 0.4747, 0.2877], ["Al", 0.68, 0.9136, 0.0994], ["O", 0.8016, 0.8542, 0.623], ["Lu", 0.301, 0.248, 0.2724], ["Lu", 0.2608, 0.7418, 0.4531], ["O", 0.167, 0.3431, 0.1596], ["Lu", 0.7392, 0.1496, 0.6407], ["O", 0.4901, 0.7872, 0.8253], ["O", 0.0148, 0.7573, 0.6462], ["Lu", 0.3028, 0.431, 0.028], ["Lu", 0.9211, 0.6759, 0.0006], ["O", 0.46, 0.5188, 0.7065], ["O", 0.2393, 0.94, 0.4703], ["O", 0.2462, 0.2079, 0.6796], ["O", 0.8695, 0.2861, 0.5846], ["Lu", 0.1798, 0.7266, 0.1489], ["Al", 0.7713, 0.4096, 0.9991], ["O", 0.6913, 0.3246, 0.3806], ["O", 0.1478, 0.1814, 0.413], ["Al", 0.4207, 0.4904, 0.3863], ["O", 0.2678, 0.4413, 0.362], ["Lu", 0.452, 0.9733, 0.8531], ["Al", 0.6882, 0.1285, 0.9247], ["Lu", 0.9441, 0.9851, 0.8268], ["Al", 0.5479, 0.4563, 0.1386], ["Al", 0.6986, 0.773, 0.538], ["Lu", 0.7668, 0.4418, 0.5502], ["O", 0.3065, 0.5955, 0.1234], ["O", 0.003, 0.5968, 0.8449], ["O", 0.5845, 0.7721, 0.1092], ["O", 0.5806, 0.1163, 0.794], ["Al", 0.9328, 0.9771, 0.1149], ["O", 0.5574, 0.8377, 0.5205], ["O", 0.8386, 0.4826, 0.7159], ["Lu", 0.7941, 0.9677, 0.3367], ["O", 0.8056, 0.0839, 0.4714], ["O", 0.1211, 0.6755, 0.3425], ["O", 0.2849, 0.7412, 0.6417], ["O", 0.7082, 0.4296, 0.1454], ["Al", 0.2492, 0.228, 0.8404], ["O", 0.3964, 0.0149, 0.6622], ["O", 0.2581, 0.0755, 0.185], ["O", 0.5713, 0.0141, 0.0105], ["O", 0.8387, 0.5348, 0.3687], ["Lu", 0.5525, 0.7416, 0.306], ["O", 0.0196, 0.0604, 0.9956], ["O", 0.5116, 0.5114, 0.9926], ["Lu", 0.1227, 0.0012, 0.3235], ["O", 0.675, 0.2961, 0.9364], ["O", 0.0034, 0.0207, 0.6351], ["O", 0.9239, 0.3353, 0.2488], ["O", 0.4595, 0.1344, 0.3247], ["O", 0.9189, 0.3701, 0.9796]]}, "run_times": ["r²SCAN and HSE06 on the channel's crystal in our DFT code (4 atoms): 11 s on 16 vCPUs (Intel Xeon).", "melt, quench and vibrations of the glass with PET-MAD, 6 runs (100 atoms): 756 to 827 s each on 4 vCPUs (Intel Xeon).", "r²SCAN relaxation of the glass in our DFT code, 6 runs (100 atoms): 204 to 992 s each on 16 vCPUs (AMD EPYC, Intel Xeon).", "levels of the glass in our DFT code, once with HSE06 and twice with dielectric-dependent PBE0, 6 runs (100 atoms): 397 to 577 s each on 16 vCPUs (AMD EPYC).", "melt and quench of the insulator on the channel with PET-MAD, 10 runs (287 atoms): 1,180 to 1,779 s each on 16 vCPUs (AMD EPYC).", "r²SCAN relaxation of the stack in our DFT code, 10 runs (377 atoms): 473 to 991 s each on 16 vCPUs (Intel Xeon)."]}